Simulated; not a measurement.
{"formula": "Re3B", "space_group": "Cmcm", "property": "relaxed structure and ground state", "method": {"name": "PBE", "program": "dft", "in_general": "The crystal is relaxed with density functional theory in a plane-wave PAW code, using PBE, a GGA functional, with spin. DFT starts from a learned potential's guess (PET-MAD or PET-OMat) where that lies near the starting structure, and from the starting structure too where the guess goes far. A few collinear magnetic orders are tried wherever a moment survives, and the relaxation keeps the starting symmetry unless such an order lowers it. All this is at 0 K, for perfectly ordered crystals, without zero-point energy, spin–orbit coupling, a Hubbard U or long-range dispersion forces.", "caveats": ["This is the usual orthorhombic Re₃B. A monoclinic form has been made under high pressure, of which we have no coordinates."]}, "structure": {"cell": {"a": 2.905, "b": 9.397, "c": 7.337}, "sites": [["Re", "4c", 0, 0.076, 0.25], ["Re", "8f", 0, 0.3668, 0.0653], ["B", "4c", 0, 0.7546, 0.25]], "relaxed_in": "PBE", "starting_structure": "a measured one from the Crystallography Open Database", "before_relaxation": {"space_group": "Cmcm", "cell": {"a": 2.89, "b": 9.313, "c": 7.258}, "sites": [["Re", "4c", 0, 0.0738, 0.25], ["Re", "8f", 0, 0.3655, 0.062], ["B", "4c", 0, 0.756, 0.25]]}}, "values": {"volume_Å3_per_atom": 12.52, "density_g_per_cm3": 18.88, "formation_energy_eV_per_atom": -0.206, "band_gap_eV": 0.0, "magnetic_order": "none"}, "measured": ["Measured at an unlisted temperature: a = 2.890 Å, b = 9.313 Å and c = 7.258 Å (Acta Chemica Scandinavica, 1960; COD 1511311). The relaxed volume is 2.5% larger. In the measured cell, the relaxed fractional coordinates put every atom within 0.03 Å of its measured place."], "notes_on_the_results": {"notes": ["Relaxed Re₃B: space group Cmcm, 8 atoms in the primitive cell, 12.52 Å³ per atom, 18.88 g/cm³", "Neighbours: Re1 has 2 B at 2.22 Å (82° apart) and 12 Re at 2.78 to 3.05 Å. Re2 has 3 B (2 at 2.25 and 1 at 2.58 Å, the nearest two 80° apart) and 11 Re at 2.68 to 3.05 Å. B has 8 Re (2 at 2.22, 4 at 2.25 and 2 at 2.58 Å).", "Formation energy: −0.206 eV per atom, from hcp Re (space group P6_3/mmc) and α-rhombohedral B (space group R-3m).", "Magnetism: no moments. No lower state came from starting with parallel spins.", "Band gap (PBE): none, so it is a metal. The density of states at the Fermi level, averaged over about 0.1 eV, is 0.58 per eV per atom."]}, "run_times": {"this_calculation": ["PBE single point, 5 runs (8 atoms): from 8 s (324 k-points, light settings) to 14 s (864 k-points) on 4 vCPUs (Intel Xeon), summing to 52 s.", "PBE relaxation (8 atoms, 432 k-points, 6 steps): 14 s on 4 vCPUs (Intel Xeon).", "PBE relaxation (8 atoms, 864 k-points, 6 steps): 14 s on 16 vCPUs (AMD EPYC).", "PBE single point with band energies (8 atoms, 432 k-points, bands at 360 k-points): 18 s on 4 vCPUs (Intel Xeon).", "Together these used 9.3 vCPU-minutes."]}}